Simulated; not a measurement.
{"formula": "NaFeO2", "space_group": "R-3m", "property": "band gap", "method": {"name": "HSE06, without phonons or spin–orbit coupling", "program": "dft", "known_error": "In our tests on 44 magnetic insulators of 3d metals, HSE06 missed the measured gap, mostly an edge of absorption, by 0.7 eV on average, and was usually too wide."}, "notes": ["Whether the gap is direct is judged in the zone of the magnetic cell, which is twice as large as the crystal's primitive cell and folds its bands.", "Excitations within a partly filled d shell can absorb light far below this gap.", "The remaining notes are on the crystal's structure and ground state.", "r²SCAN+U can choose the wrong magnetic order, or give one to a crystal that really has none."], "values": {"band_gap_eV": 2.89, "gap_type": "indirect", "least_direct_gap_eV": 3.04, "sizes_of_the_largest_moments_within_atomic_spheres_μB": {"Fe": 4.07, "O": 0.32}}, "measured": ["Measured on NaFeO2 (β, Pna21): ordered moment 4.2 μB (for Fe, 290 K)."], "structure": {"cell": {"a": 3.029, "c": 16.04}, "sites": [["Na", "3a", 0, 0, 0], ["Fe", "3b", 0, 0, 0.5], ["O", "6c", 0, 0, 0.2344]], "relaxed_in": "r²SCAN+U (U = 2.5 eV on Fe)", "starting_structure": "a calculated one from the Materials Project"}, "ground_state": {"method": "r²SCAN+U", "program": "dft", "energy_above_hull_meV_per_atom": 0, "band_gap_eV": 1.93, "magnetic_order": "antiferromagnetic"}, "run_times": {"this_property": ["HSE06 single point with band energies (8 atoms, 100 k-points, bands at 3 k-points, spin-polarised): 13 s on 16 vCPUs (Intel Xeon)."]}}